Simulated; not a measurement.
{"formula": "C6H8FNO2", "space_group": "P2_12_12_1", "property": "electric field gradients and quadrupole couplings", "method": {"name": "r²SCAN+rVV10", "program": "dft", "known_error": "In our tests on 74 crystals, 83 quadrupole couplings of various elements lay typically 10% from the measured ones, and within 25% four times in five, though small ones can be far off."}, "notes": ["The gradients are for atoms at rest. Vzz is the tensor's principal value of largest size. A coupling is the size of eQVzz/h, for the isotope's tabulated quadrupole moment Q (Stone, IAEA, INDC(NDS)-0833, 2021). A site's number counts its element's sites in the structure's order.", "Our tests had no ²H, and no ¹⁴N in a molecule. Where water or a CH₃, NH₃ or NH₄ group turns, a measured coupling is an average, and can be far smaller.", "The remaining notes are on the crystal's structure and ground state.", "In a crystal of molecules, the gap in r²SCAN+rVV10 was typically 35 to 45% narrower than by G₀W₀ in our tests."], "caution": "Some of these results are doubtful; see the notes after them.", "structure": {"cell": {"a": 6.756, "b": 9.043, "c": 9.182}, "sites": [["C", "4a", 0.0227, 0.1329, 0.235], ["C", "4a", 0.0731, 0.3945, 0.6754], ["C", "4a", 0.0856, 0.4089, 0.8362], ["C", "4a", 0.1132, 0.7533, 0.2043], ["C", "4a", 0.2307, 0.3052, 0.5999], ["C", "4a", 0.2449, 0.6742, 0.4102], ["H", "4a", 0.029, 0.0352, 0.3043], ["H", "4a", 0.0495, 0.9194, 0.6006], ["H", "4a", 0.0258, 0.6058, 0.7375], ["H", "4a", 0.0703, 0.895, 0.8779], ["H", "4a", 0.0326, 0.8443, 0.1541], ["H", "4a", 0.1716, 0.176, 0.2174], ["H", "4a", 0.2033, 0.6349, 0.0089], ["H", "4a", 0.2206, 0.3, 0.0232], ["O", "4a", 0.0628, 0.5975, 0.4043], ["O", "4a", 0.2096, 0.8083, 0.3331], ["N", "4a", 0.1409, 0.5331, 0.7413], ["F", "4a", 0.1374, 0.179, 0.5392]], "relaxed_in": "r²SCAN+rVV10", "starting_structure": "a measured one from the Crystallography Open Database"}, "values": {"sites": {"C1": {"Vzz_1e21_V_per_m2": 4.13, "asymmetry": 0.29}, "C2": {"Vzz_1e21_V_per_m2": 2.17, "asymmetry": 0.25}, "C3": {"Vzz_1e21_V_per_m2": 2.4, "asymmetry": 0.24}, "C4": {"Vzz_1e21_V_per_m2": 3.88, "asymmetry": 0.29}, "C5": {"Vzz_1e21_V_per_m2": 5.85, "asymmetry": 0.11}, "C6": {"Vzz_1e21_V_per_m2": -3.73, "asymmetry": 0.9}, "H1": {"Vzz_1e21_V_per_m2": 2.67, "asymmetry": 0.06, "isotope": "2H", "quadrupole_coupling_size_MHz": 0.185, "highest_NQR_line_MHz": 0.141}, "H2": {"Vzz_1e21_V_per_m2": 2.79, "asymmetry": 0.08, "isotope": "2H", "quadrupole_coupling_size_MHz": 0.193, "highest_NQR_line_MHz": 0.148}, "H3": {"Vzz_1e21_V_per_m2": 3.43, "asymmetry": 0.01, "isotope": "2H", "quadrupole_coupling_size_MHz": 0.237, "highest_NQR_line_MHz": 0.178}, "H4": {"Vzz_1e21_V_per_m2": 2.78, "asymmetry": 0.09, "isotope": "2H", "quadrupole_coupling_size_MHz": 0.192, "highest_NQR_line_MHz": 0.148}, "H5": {"Vzz_1e21_V_per_m2": 2.63, "asymmetry": 0.06, "isotope": "2H", "quadrupole_coupling_size_MHz": 0.182, "highest_NQR_line_MHz": 0.139}, "H6": {"Vzz_1e21_V_per_m2": 2.71, "asymmetry": 0.07, "isotope": "2H", "quadrupole_coupling_size_MHz": 0.187, "highest_NQR_line_MHz": 0.144}, "H7": {"Vzz_1e21_V_per_m2": 2.64, "asymmetry": 0.09, "isotope": "2H", "quadrupole_coupling_size_MHz": 0.182, "highest_NQR_line_MHz": 0.141}, "H8": {"Vzz_1e21_V_per_m2": 2.69, "asymmetry": 0.01, "isotope": "2H", "quadrupole_coupling_size_MHz": 0.186, "highest_NQR_line_MHz": 0.139}, "O1": {"Vzz_1e21_V_per_m2": -19.5, "asymmetry": 0.86, "isotope": "17O", "quadrupole_coupling_size_MHz": 12.1, "highest_NQR_line_MHz": 3.27}, "O2": {"Vzz_1e21_V_per_m2": -18.4, "asymmetry": 0.77, "isotope": "17O", "quadrupole_coupling_size_MHz": 11.4, "highest_NQR_line_MHz": 3.13}, "N": {"Vzz_1e21_V_per_m2": -7.64, "asymmetry": 0.63, "Vzz_axis": "at 43° to the line to its nearest atom, an H", "isotope": "14N", "quadrupole_coupling_size_MHz": 3.78, "highest_NQR_line_MHz": 3.43}, "F": {"Vzz_1e21_V_per_m2": 27.4, "asymmetry": 0.01}}}, "ground_state": {"method": "r²SCAN+rVV10", "program": "dft", "energy_above_hull_meV_per_atom": 364, "magnetic_order": "none"}, "notes_on_the_results": {"notes": ["By Löwdin's projections, N's p orbital along the axis of Vzz holds 1.63 electrons, and the two across it 1.19 each on average. These counts move charge from anions to cations, so they compare only between sites with like neighbours, and to about 0.03 electron. In our tests such counts followed large changes of a gradient, but not always those of about 10%.", "Where the asymmetry is near 1, Vzz's sign and axis say little.", "The remaining notes are on the crystal's structure and ground state.", "Its volume ends 6% smaller than in the measured structure from which it began. The calculation leaves out thermal and zero-point expansion.", "Another structure of this formula, a measured one (COD 4025406) in space group P2_12_12_1 too but with its atoms arranged differently, lies 6 meV per atom below the crystal."]}, "run_times": {"this_property": ["r²SCAN+rVV10 single point with electric field gradients (72 atoms, 72 k-points): 28 s on 16 vCPUs (Intel Xeon).", "r²SCAN+rVV10 single point (72 atoms, 72 k-points): 52 s on 16 vCPUs (Intel Xeon).", "Together these used 21 vCPU-minutes."]}}